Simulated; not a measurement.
{"formula": "CeP", "space_group": "Fm-3m", "property": "Bader charges", "method": {"name": "r²SCAN+rVV10, with Bader's analysis of the density", "program": "our DFT code", "known_error": "In our tests on over 100 crystals, our DFT code's and VASP's mean charges of an element differed by 0.01 e in the median, and by about 0.3 e at most, in perchlorates, where our DFT code's match a calculation with all the electrons."}, "notes": ["A Bader charge is not an oxidation state: in a salt it's usually smaller, and in an alloy it also counts how the atoms share the space.", "Our own script averages the atoms' charges, and gives any maximum of the density on a bond between two like atoms of a non-metal or metalloid to those atoms.", "Electrons between the atoms, as in an electride, count as an atom's unless the density has a maximum there.", "The remaining notes are on the crystal's structure and ground state.", "r²SCAN leaves the 4f electron of trivalent Ce at the Fermi level, which can make an insulator a metal. A partly filled 4f shell has several states in r²SCAN, and a calculation can end in one that is up to 0.1 eV per atom above the lowest.", "r²SCAN+rVV10 can give a metal moments that are too large, or that the real one lacks, and can choose the wrong order."], "caution": "The crystal's structure or ground state is in some doubt; see the notes after the results.", "structure": {"cell": {"a": 5.895}, "sites": [["Ce", "4a", 0, 0, 0], ["P", "4b", 0.5, 0.5, 0.5]], "relaxed_in": "r²SCAN+rVV10", "starting_structure": "a measured one from the Crystallography Open Database"}, "values": {"mean_charges_e": {"Ce": 1.67, "P": -1.67}, "mean_basin_volumes_Å3": {"Ce": 21.0, "P": 30.3}}, "ground_state": {"method": "r²SCAN+rVV10", "program": "our DFT code", "energy_above_hull_meV_per_atom": 0, "magnetic_order": "ferromagnetic", "kind_of_order_is_decided_in_this_method": false}, "notes_on_the_results": {"notes": ["The remaining notes are on the crystal's structure and ground state.", "The magnetic order is undecided, since the lowest states are too close to rank with confidence."]}, "run_times": {"this_property": ["Our DFT code, r²SCAN+rVV10 single point with Bader charges (2 atoms, 16×16×16 k-mesh, spin-polarised): 22 s on 4 vCPUs (AMD EPYC)."]}}